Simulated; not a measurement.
{"formula": "AgCoO2", "space_group": "P6_3/mmc", "property": "Seebeck coefficient against doping and temperature", "of": {"carriers": "electrons"}, "method": {"name": "Boltzmann equation at a constant relaxation time, on r²SCAN+U's bands with spin–orbit coupling", "program": "The DFT code and BoltzTraP2 26.3.1", "known_error": "In our only tests with gaps over 1 eV in r²SCAN, on three oxides and TiCoSb, whose gaps reach 2.2 eV, it fell short of all 14 measured coefficients, typically by a third. Our checks add no k-points between the lines that a note describes, so a value can occasionally be off by several times what they show, above all where many bands cross near an edge, as in a supercell."}, "notes": ["Each mass is that of one parabolic band with as many electrons and the same conductivity or Seebeck coefficient.", "The values without an axis are for grains of all orientations side by side.", "While one sign of carrier conducts, the coefficient depends on how the relaxation time changes with energy, and not on its length. The second set of values has scattering in proportion to the density of states, which in doped crystals missed measurements by more, nearly always falling short, and sometimes had the wrong sign.", "Doping only moves the Fermi level in the static crystal's bands, which is crude at 10²¹ per cm³. Phonon drag and polarons are left out, and whether the crystal can be so doped or so heated isn't calculated.", "The remaining notes are on the crystal's structure and ground state.", "r²SCAN+U puts Cu's and Ag's filled d levels too high, so such a compound's gap is typically 0.8 to 1.5 eV too narrow, and can close."], "caution": "Some of these results are doubtful; see the notes after them.", "values": {"net_doping_per_cm3": [1e+18, 1e+19, 1e+20, 1e+21], "seebeck_coefficient_microvolt_per_K": {"300 K": [-603, -405, -215, -69], "600 K": [-694, -496, -301, -127], "900 K": [-747, -550, -353, -168]}, "seebeck_coefficient_with_scattering_by_density_of_states_microvolt_per_K": {"300 K": [-556, -359, -172, -42], "600 K": [-644, -446, -252, -85], "900 K": [-695, -496, -300, -119]}, "seebeck_coefficient_by_axis_microvolt_per_K": {"a": {"300 K": [-603, -406, -215, -70], "600 K": [-695, -496, -301, -126], "900 K": [-746, -548, -352, -166]}, "c": {"300 K": [-602, -404, -214, -67], "600 K": [-694, -496, -301, -128], "900 K": [-749, -551, -354, -171]}}, "conductivity_over_relaxation_time_1e18_per_ohm_m_s": {"300 K": [0.04, 0.4, 4.0, 38], "600 K": [0.039, 0.39, 3.9, 37], "900 K": [0.037, 0.37, 3.7, 36]}, "conductivity_over_relaxation_time_by_axis_1e18_per_ohm_m_s": {"a": {"300 K": [0.038, 0.38, 3.8, 37], "600 K": [0.037, 0.37, 3.7, 35], "900 K": [0.035, 0.35, 3.5, 34]}, "c": {"300 K": [0.044, 0.44, 4.4, 41], "600 K": [0.043, 0.43, 4.2, 40], "900 K": [0.041, 0.41, 4.1, 39]}}, "undoped_seebeck_coefficient_microvolt_per_K": {"900 K": -637}, "undoped_seebeck_coefficient_with_scattering_by_density_of_states_microvolt_per_K": {"900 K": -924}, "undoped_seebeck_coefficient_by_axis_microvolt_per_K": {"a": {"900 K": -561}, "c": {"900 K": -785}}, "undoped_conductivity_over_relaxation_time_1e18_per_ohm_m_s": {"900 K": 0.001}, "undoped_conductivity_over_relaxation_time_by_axis_1e18_per_ohm_m_s": {"a": {"900 K": 0.001}, "c": {"900 K": 0.001}}, "undoped_carriers_of_each_sign_per_cm3": {"900 K": 2.2e+16}, "fermi_level_above_the_conduction_band_bottom_eV": {"300 K": [-0.12, -0.06, 0.01, 0.15], "600 K": [-0.29, -0.17, -0.04, 0.13], "900 K": [-0.48, -0.3, -0.12, 0.1]}, "conductivity_mass_in_electron_masses": {"300 K": [0.7, 0.7, 0.7, 0.74], "600 K": [0.72, 0.72, 0.73, 0.76], "900 K": [0.76, 0.76, 0.76, 0.79]}, "seebeck_mass_in_electron_masses": {"300 K": [2.3, 2.3, 2.3, 2.4], "600 K": [2.4, 2.4, 2.4, 2.4], "900 K": [2.4, 2.4, 2.4, 2.4]}, "highest_power_factor_over_relaxation_time_1e10_W_per_m_K2_s": {"300 K": 22, "600 K": 60, "900 K": 100}, "doping_at_that_power_factor_per_cm3": {"300 K": 3e+20, "600 K": 9e+20, "900 K": 1e+21}, "seebeck_coefficient_at_that_power_factor_microvolt_per_K": {"300 K": -132, "600 K": -137, "900 K": -168}, "gap_of_these_bands_eV": 1.73}, "structure": {"cell": {"a": 2.867, "c": 12.254}, "sites": [["Ag", "2c", "1/3", "2/3", 0.25], ["Co", "2a", 0, 0, 0], ["O", "4f", "1/3", "2/3", 0.0784]], "relaxed_in": "r²SCAN+U (U = 2.3 eV on Co)", "starting_structure": "a calculated one from the Materials Project"}, "ground_state": {"method": "r²SCAN+U", "program": "dft", "energy_above_hull_meV_per_atom": 0, "magnetic_order": "none"}, "notes_on_the_results": {"notes": ["Those differ slightly, which adds to the error of any difference between the runs, and can by itself fail a check.", "The bands have a gap of 1.73 eV, against a gap of 1.74 eV without spin–orbit coupling.", "The sums count the calculated bands' states within 1.2 eV of the band edges, with BoltzTraP2's limit on the Fermi function's argument (fd._FD_XMAX) set to 60. For the second set, our script finds the mean squared velocity at each energy in bins of 0.005 meV, on up to eight randomly shifted k-meshes.", "BoltzTraP2 interpolated the bands from 483 k-points that symmetry leaves distinct, and misses further points near the edges by about 1 meV. The crystal's lattice planes lie up to 12.3 Å apart, so each k-point near a band edge was put on a line of 12 across the zone, at right angles to those planes. As a check, the sums were repeated with lines of half as many, and with a Fourier series that is smoother from one line to the next, each time with other random shifts. That changes the given tables of Seebeck coefficients and conductivities by 3% or less, with a coefficient's size taken as at least 86 μV/K and at most 500.", "The undoped values hang on the gap, and the coefficient above all on the assumption that electrons and holes have the same relaxation time. At 900 K they hold only for a perfect crystal, since a real one's defects can outnumber so few carriers. At 300 and 600 K so few carriers cross the gap that they aren't given.", "The highest power factor is sought among the dopings of 10¹⁷ to 10²¹ per cm³ that give the coefficient the carriers' own sign, and leave the Fermi level within 0.5 eV of the gap. At 900 K it is still rising at one of those limits."]}, "run_times": {"this_property": ["r²SCAN+U+SOC single point with band energies, 3 runs (8 atoms, 128 k-points): from 8 s (bands at 42 k-points) to 15 s (bands at 177 k-points) on 16 vCPUs (AMD EPYC), summing to 31 s.", "r²SCAN+U+SOC single point with band energies, 2 runs (8 atoms, 128 k-points, bands at 128 k-points): 3.5 to 3.7 min each on 4 vCPUs (Intel Xeon).", "BoltzTraP2, band interpolation and Boltzmann transport, 3 runs (8 atoms, 9 bands): from 15 s to 21 s (both of those: 483 irreducible k-points) on 4 vCPUs (AMD EPYC), summing to 56 s.", "Together these used 41 vCPU-minutes."]}}